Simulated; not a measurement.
{"formula": "C12H17N3O7", "space_group": "P-1", "property": "electric field gradients and quadrupole couplings", "method": {"name": "r²SCAN+rVV10", "program": "dft", "known_error": "In our tests on 74 crystals, 83 quadrupole couplings of various elements lay typically 10% from the measured ones, and within 25% four times in five, though small ones can be far off."}, "notes": ["The gradients are for atoms at rest. Vzz is the tensor's principal value of largest size. A coupling is the size of eQVzz/h, for the isotope's tabulated quadrupole moment Q (Stone, IAEA, INDC(NDS)-0833, 2021). A site's number counts its element's sites in the structure's order.", "Our tests had no ²H, and no ¹⁴N in a molecule. Where water or a CH₃, NH₃ or NH₄ group turns, a measured coupling is an average, and can be far smaller.", "The remaining notes are on the crystal's structure and ground state.", "In a crystal of molecules, the gap in r²SCAN+rVV10 was typically 35 to 45% narrower than by G₀W₀ in our tests."], "caution": "Some of these results are doubtful; see the notes after them.", "structure": {"cell": {"a": 8.679, "b": 9.153, "c": 9.847, "alpha": 116.53, "beta": 102.61, "gamma": 91.26}, "sites": [["C", "2i", 0.017, 0.2691, 0.4828], ["C", "2i", 0.0502, 0.359, 0.6602], ["C", "2i", 0.1553, 0.9877, 0.7196], ["C", "2i", 0.2767, 0.1179, 0.7406], ["C", "2i", 0.3351, 0.5571, 0.3487], ["C", "2i", 0.3565, 0.2536, 0.898], ["C", "2i", 0.3641, 0.0778, 0.3374], ["C", "2i", 0.3984, 0.6969, 0.6394], ["C", "2i", 0.3987, 0.0696, 0.2039], ["C", "2i", 0.4293, 0.6856, 0.5017], ["C", "2i", 0.4499, 0.1993, 0.4861], ["C", "2i", 0.4814, 0.8185, 0.7853], ["H", "2i", -0.0022, 0.153, 0.1296], ["H", "2i", 0.0356, 0.6498, 0.5642], ["H", "2i", 0.0954, 0.1391, 0.008], ["H", "2i", 0.1294, 0.2446, 0.4491], ["H", "2i", 0.1064, 0.7107, 0.0136], ["H", "2i", 0.1301, 0.8917, 0.4877], ["H", "2i", 0.177, 0.5504, 0.8426], ["H", "2i", 0.174, 0.3683, 0.2485], ["H", "2i", 0.2175, 0.6181, 0.0892], ["H", "2i", 0.2723, -0.0102, 0.3285], ["H", "2i", 0.3073, 0.6081, 0.63], ["H", "2i", 0.315, 0.2446, 0.9905], ["H", "2i", 0.3342, 0.3733, 0.9038], ["H", "2i", 0.331, -0.0255, 0.0902], ["H", "2i", 0.4531, 0.8261, 0.8896], ["H", "2i", 0.4861, 0.2545, 0.923], ["H", "2i", 0.4836, 0.302, 0.7241], ["O", "2i", 0.0169, 0.6867, 0.2662], ["O", "2i", 0.0533, 0.218, 0.0935], ["O", "2i", 0.1203, 0.981, 0.8338], ["O", "2i", 0.1582, 0.4896, 0.7227], ["O", "2i", 0.2076, 0.6662, 0.0179], ["O", "2i", 0.2317, 0.4549, 0.3569], ["O", "2i", 0.3484, 0.5435, 0.2213], ["N", "2i", 0.0891, 0.8786, 0.5711], ["N", "2i", 0.3058, 0.1013, 0.6114], ["N", "2i", 0.4159, 0.2102, 0.6203]], "relaxed_in": "r²SCAN+rVV10", "starting_structure": "a measured one from the Crystallography Open Database"}, "values": {"sites": {"C1": {"Vzz_1e21_V_per_m2": 2.61, "asymmetry": 0.31}, "C2": {"Vzz_1e21_V_per_m2": 3.76, "asymmetry": 0.72}, "C3": {"Vzz_1e21_V_per_m2": 3.26, "asymmetry": 0.49}, "C4": {"Vzz_1e21_V_per_m2": 1.32, "asymmetry": 0.52}, "C5": {"Vzz_1e21_V_per_m2": 3.47, "asymmetry": 0.87}, "C6": {"Vzz_1e21_V_per_m2": 0.84, "asymmetry": 0.77}, "C7": {"Vzz_1e21_V_per_m2": 2.1, "asymmetry": 0.45}, "C8": {"Vzz_1e21_V_per_m2": 3.61, "asymmetry": 0.23}, "C9": {"Vzz_1e21_V_per_m2": 3.61, "asymmetry": 0.06}, "C10": {"Vzz_1e21_V_per_m2": -1.19, "asymmetry": 0.71}, "C11": {"Vzz_1e21_V_per_m2": -2.88, "asymmetry": 0.51}, "C12": {"Vzz_1e21_V_per_m2": 2.48, "asymmetry": 0.13}, "H1": {"Vzz_1e21_V_per_m2": 3.34, "asymmetry": 0.12, "isotope": "2H", "quadrupole_coupling_size_MHz": 0.231, "highest_NQR_line_MHz": 0.18}, "H2": {"Vzz_1e21_V_per_m2": 2.61, "asymmetry": 0.07, "isotope": "2H", "quadrupole_coupling_size_MHz": 0.181, "highest_NQR_line_MHz": 0.139}, "H3": {"Vzz_1e21_V_per_m2": 3.31, "asymmetry": 0.13, "isotope": "2H", "quadrupole_coupling_size_MHz": 0.229, "highest_NQR_line_MHz": 0.179}, "H4": {"Vzz_1e21_V_per_m2": 2.67, "asymmetry": 0.06, "isotope": "2H", "quadrupole_coupling_size_MHz": 0.184, "highest_NQR_line_MHz": 0.141}, "H5": {"Vzz_1e21_V_per_m2": 3.64, "asymmetry": 0.09, "isotope": "2H", "quadrupole_coupling_size_MHz": 0.252, "highest_NQR_line_MHz": 0.195}, "H6": {"Vzz_1e21_V_per_m2": 3.37, "asymmetry": 0.16, "isotope": "2H", "quadrupole_coupling_size_MHz": 0.233, "highest_NQR_line_MHz": 0.184}, "H7": {"Vzz_1e21_V_per_m2": 1.9, "asymmetry": 0.1, "isotope": "2H", "quadrupole_coupling_size_MHz": 0.132, "highest_NQR_line_MHz": 0.102}, "H8": {"Vzz_1e21_V_per_m2": 2.5, "asymmetry": 0.14, "isotope": "2H", "quadrupole_coupling_size_MHz": 0.173, "highest_NQR_line_MHz": 0.136}, "H9": {"Vzz_1e21_V_per_m2": 3.83, "asymmetry": 0.09, "isotope": "2H", "quadrupole_coupling_size_MHz": 0.265, "highest_NQR_line_MHz": 0.205}, "H10": {"Vzz_1e21_V_per_m2": 2.89, "asymmetry": 0.06, "isotope": "2H", "quadrupole_coupling_size_MHz": 0.2, "highest_NQR_line_MHz": 0.153}, "H11": {"Vzz_1e21_V_per_m2": 2.8, "asymmetry": 0.04, "isotope": "2H", "quadrupole_coupling_size_MHz": 0.193, "highest_NQR_line_MHz": 0.147}, "H12": {"Vzz_1e21_V_per_m2": 2.89, "asymmetry": 0.03, "isotope": "2H", "quadrupole_coupling_size_MHz": 0.2, "highest_NQR_line_MHz": 0.151}, "H13": {"Vzz_1e21_V_per_m2": 2.77, "asymmetry": 0.02, "isotope": "2H", "quadrupole_coupling_size_MHz": 0.192, "highest_NQR_line_MHz": 0.145}, "H14": {"Vzz_1e21_V_per_m2": 2.84, "asymmetry": 0.05, "isotope": "2H", "quadrupole_coupling_size_MHz": 0.196, "highest_NQR_line_MHz": 0.149}, "H15": {"Vzz_1e21_V_per_m2": 2.95, "asymmetry": 0.07, "isotope": "2H", "quadrupole_coupling_size_MHz": 0.204, "highest_NQR_line_MHz": 0.156}, "H16": {"Vzz_1e21_V_per_m2": 2.67, "asymmetry": 0.02, "isotope": "2H", "quadrupole_coupling_size_MHz": 0.185, "highest_NQR_line_MHz": 0.139}, "H17": {"Vzz_1e21_V_per_m2": 3.02, "asymmetry": 0.2, "isotope": "2H", "quadrupole_coupling_size_MHz": 0.209, "highest_NQR_line_MHz": 0.167}, "O1": {"Vzz_1e21_V_per_m2": -14.2, "asymmetry": 0.09, "isotope": "17O", "quadrupole_coupling_size_MHz": 8.79, "highest_NQR_line_MHz": 2.63}, "O2": {"Vzz_1e21_V_per_m2": -12.3, "asymmetry": 0.87, "isotope": "17O", "quadrupole_coupling_size_MHz": 7.63, "highest_NQR_line_MHz": 2.06}, "O3": {"Vzz_1e21_V_per_m2": -13.0, "asymmetry": 0.68, "isotope": "17O", "quadrupole_coupling_size_MHz": 8.07, "highest_NQR_line_MHz": 2.25}, "O4": {"Vzz_1e21_V_per_m2": 12.2, "asymmetry": 0.13, "isotope": "17O", "quadrupole_coupling_size_MHz": 7.54, "highest_NQR_line_MHz": 2.25}, "O5": {"Vzz_1e21_V_per_m2": -13.0, "asymmetry": 0.85, "isotope": "17O", "quadrupole_coupling_size_MHz": 8.05, "highest_NQR_line_MHz": 2.18}, "O6": {"Vzz_1e21_V_per_m2": 13.0, "asymmetry": 0.24, "isotope": "17O", "quadrupole_coupling_size_MHz": 8.03, "highest_NQR_line_MHz": 2.38}, "O7": {"Vzz_1e21_V_per_m2": -14.1, "asymmetry": 0.31, "isotope": "17O", "quadrupole_coupling_size_MHz": 8.71, "highest_NQR_line_MHz": 2.57}, "N1": {"Vzz_1e21_V_per_m2": -7.55, "asymmetry": 0.44, "Vzz_axis": "at 86° to the line to its nearest atom, an H", "isotope": "14N", "quadrupole_coupling_size_MHz": 3.73, "highest_NQR_line_MHz": 3.21}, "N2": {"Vzz_1e21_V_per_m2": -11.0, "asymmetry": 0.2, "Vzz_axis": "at 45° to its shortest bond (to C)", "isotope": "14N", "quadrupole_coupling_size_MHz": 5.45, "highest_NQR_line_MHz": 4.37}, "N3": {"Vzz_1e21_V_per_m2": -8.07, "asymmetry": 0.72, "Vzz_axis": "at 89° to the line to its nearest atom, an H", "isotope": "14N", "quadrupole_coupling_size_MHz": 3.99, "highest_NQR_line_MHz": 3.71}}}, "ground_state": {"method": "r²SCAN+rVV10", "program": "dft", "energy_above_hull_meV_per_atom": 173, "magnetic_order": "none"}, "notes_on_the_results": {"notes": ["By Löwdin's projections, N1's p orbital along the axis of Vzz holds 1.60 electrons, and the two across it 1.24 each on average; N2's p orbital along the axis of Vzz holds 1.58 electrons, and the two across it 1.09 each on average; N3's p orbital along the axis of Vzz holds 1.57 electrons, and the two across it 1.18 each on average. These counts move charge from anions to cations, so they compare only between sites with like neighbours, and to about 0.03 electron. In our tests such counts followed large changes of a gradient, but not always those of about 10%.", "Where the asymmetry is near 1, Vzz's sign and axis say little.", "The remaining notes are on the crystal's structure and ground state.", "Its volume ends 6% smaller than in the measured structure from which it began. The calculation leaves out thermal and zero-point expansion."]}, "run_times": {"this_property": ["r²SCAN+rVV10 single point with electric field gradients (78 atoms, 64 k-points): 55 s on 16 vCPUs (Intel Xeon).", "r²SCAN+rVV10 single point (78 atoms, 64 k-points): 36 s on 16 vCPUs (AMD EPYC).", "Together these used 24 vCPU-minutes."]}}